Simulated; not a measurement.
{"step": "MoCpN* → MoN* + (Cp)*", "abbreviations": {"Cp": "cyclopentadienyl, C5H5"}, "face": "Mo(110)", "about": "Part of a network of reactions for the thermal atomic layer deposition of Mo on itself. The slab was cut from the crystal at rev-vdW-DF2's lattice (a = 3.149 Å), and is 6.7 Å thick, with its lowest 50% of atoms held. In rev-vdW-DF2's tests of this slab with Cl, CO and an adatom, a finer k-mesh than the energies' moved an energy of adsorption by up to 0.03 eV (1.5%), a wider cell (where the site was the same) by 0.02 eV (0.8%), and more held layers by 0.02 eV (0.9%), where the percentages are of those energies' mean size. ", "method": "Plane-wave PAW DFT in our DFT code. rev-vdW-DF2 made the structures and vibrations, from starts that learned potentials proposed, and r²SCAN+rVV10, optB88-vdW and RPBE are single points on those structures. optB88-vdW is close kin to rev-vdW-DF2, so their agreement shows little, and RPBE has no dispersion, so it binds large fragments too weakly. A star marks what is adsorbed. Each fragment is alone in its cell on a clean face, where a film that grows is crowded and rough. Energies are electronic, with no zero-point energy unless they say so. The slab is Mo64, with its lowest 32 atoms held, in a cell of 1.12 nm² by 25 Å, with a dipole correction. Its k-mesh is 2×2 shifted for structures and 3×3 for energies, which are extrapolated from a Gaussian smearing of 0.2 eV. Each energy had a search for lower electronic states. rev-vdW-DF2's also tested for a magnet, and the other methods have spin only where it found one. Wavenumbers are with the slab held still, so by the reduced mass the stretch of a bond to one of its atoms is too low, by up to about half where that atom is much the lighter. Reactants and products are each at their lowest found, and apart, from runs that aren't among those timed here. Atoms count as bonded within 1.22 times the sum of their covalent radii plus 0.1 Å, and hollows of different stacking aren't told apart.", "search": "The learned potential PET-MAD began 32 scans, and refined the lowest, which it also tried at 24 other places. Another learned potential climbed from 32 copies of the lowest tops. DFT tried 1 of the lowest paths, and a lower one may exist. Moves between sites and conformers are taken to be faster than the step. One calculator jumped between all these structures, which is the likely cause of any warning on its trajectory's energy.", "known_errors": ["Against 15 barriers of small molecules on Ru, Rh, Ir and NiAl, derived from measurements (three are those of functionals that match molecular beams, one of them RPBE), the mean absolute error was 0.41 eV (46% of the mean size) in rev-vdW-DF2, 0.50 (55%) in r²SCAN+rVV10, 0.35 (39%) in optB88-vdW and 0.16 (18%) in RPBE. On average rev-vdW-DF2 put the 7 from the gas 0.56 eV (77%) too low, the 5 splittings on the surface 0.29 eV (31%) too low and the 3 recombinations 0.28 eV (22%) too high. In rev-vdW-DF2, 29 differences between them of over 0.2 eV (0.87 on average) were 58% off, and 86% had the right sign. So rev-vdW-DF2 missed our pass mark (0.2 eV and 25%, with differences under 50% off and 85% right in sign). RPBE met it. Trends between faces are barely tested. No measured case had a halogen, a precursor or a large ligand, or was on Mo or a silicide.", "In all 26 whole reactions that were checked against tabulated enthalpies (of metal halides, carbonyls and RuO₄), all four methods put the way from the gaseous precursor to the film too far uphill, by a mean 1.6 to 1.9 eV a molecule (47% to 57% of the mean size). Their spread doesn't show this error, and how it's shared among the steps is unknown.", "A random 162 steps were searched again on PET-MAD alone, about three times as hard and from another seed. In rev-vdW-DF2 its top was over 0.1 eV lower (about 14% of a typical barrier) in 24, and that much higher in 11. Only 10 of the lower ones were converged saddles that lead to the products, and those were at most 0.5 eV lower.", "As a test of the program alone, VASP made r²SCAN+rVV10 single points on the same structures for 1099 steps of smaller fragments without spin. Its barriers differed from our DFT code's by a mean 0.004 eV (0.6% of their mean size), and by at most 0.03."], "outcome": "The top is a saddle that was converged on DFT's forces, with a negative curvature along its mode. DFT relaxations from its two sides gave the structures before and after it. Those could stop at 0.05 eV/Å, so either may be a shelf and no true minimum.", "top_above_the_reactants_eV": {"rev-vdW-DF2": 0.82, "r²SCAN+rVV10": 0.87, "optB88-vdW": 0.86, "RPBE": 0.91, "range": "0.09 eV, 10% of their mean size (0.05 eV without RPBE)"}, "reaction_energy_eV": {"rev-vdW-DF2": 0.29, "r²SCAN+rVV10": 0.32, "optB88-vdW": 0.32, "RPBE": 0.32, "range": "0.03 eV, 10% of their mean size (0.03 eV without RPBE)", "signs": "agree"}, "rates": {"about": "By transition-state theory, at kT/h over the highest in free energy of the top and the two sides, with no tunnelling, diffusion or count of equivalent paths. Where two fragments meet, a constant is per site, and is to be multiplied by both coverages. The adsorbate's atoms vibrate harmonically on a rigid slab, with imaginary modes and those under 50 cm⁻¹ raised to that, which understates the entropy of what is loosely bound.", "°C": [200, 300, 400], "forward": {"rev-vdW-DF2_zero_point_change_to_the_top_eV": 0.0, "rev-vdW-DF2_prefactor_over_the_top_at_300_°C_per_s": "4.8e+12", "log10_rate_constant_per_s": {"rev-vdW-DF2": [3.9, 5.5, 6.5], "r²SCAN+rVV10": [3.4, 5.0, 6.2], "optB88-vdW": [3.5, 5.1, 6.3], "RPBE": [2.9, 4.6, 5.9], "range": [1.0, 0.9, 0.6], "range_without_RPBE": [0.5, 0.5, 0.3]}}, "backward": {"rev-vdW-DF2_zero_point_change_to_the_top_eV": -0.01, "rev-vdW-DF2_prefactor_over_the_top_at_300_°C_per_s": "3.2e+12", "log10_rate_constant_per_s": {"rev-vdW-DF2": [7.0, 8.0, 8.7], "r²SCAN+rVV10": [6.8, 7.8, 8.5], "optB88-vdW": [6.9, 7.9, 8.6], "RPBE": [6.3, 7.4, 8.2], "range": [0.7, 0.6, 0.5], "range_without_RPBE": [0.2, 0.2, 0.2]}}}, "in_rev-vdW-DF2": {"apart": {"MoCpN*": "Mo to 4 Mo; C to 1 Mo (×2); C to 3 Mo; H to 1 Mo; N to 3 Mo", "MoN*": "Mo to 4 Mo; N to 3 Mo", "(Cp)*": "C to 2 Mo (×4); C to 1 Mo"}, "along_the_path": {"before": {"eV_against_the_top_on_the_structures_mesh": -0.42, "parting_Mo1–C6_Å": 2.47, "bonded": "Mo to 4 Mo; C to 1 Mo (×3); C to 2 Mo; C to 3 Mo; N to 3 Mo"}, "top": {"eV_against_the_top_on_the_structures_mesh": 0.0, "parting_Mo1–C6_Å": 3.71, "bonded": "Mo to 3 Mo; C to 1 Mo; C to 2 Mo (×4); N to 3 Mo"}, "after": {"eV_against_the_top_on_the_structures_mesh": -0.21, "parting_Mo1–C6_Å": 4.15, "bonded": "Mo to 4 Mo; C to 1 Mo; C to 2 Mo (×4); N to 3 Mo"}}, "at_the_top": {"bonds_to_the_slab_Å": {"Mo1–Mo(s)": [2.4, 2.65, 2.71], "C2–Mo(s)": [2.24], "C4–Mo(s)": [2.45, 2.5], "C6–Mo(s)": [2.35, 2.5], "C8–Mo(s)": [2.33, 2.5], "C10–Mo(s)": [2.4, 2.54], "N12–Mo(s)": [2.01, 2.18, 2.22]}, "own_bonds_Å": {"C2–C4": 1.44, "C4–C6": 1.48, "C6–C8": 1.51, "C2–C10": 1.44, "C8–C10": 1.48, "Mo1–N12": 1.89}, "bader_charge_e": -1.85, "bader_charges_e": {"Mo1": 0.38, "C2": -0.17, "C4": -0.24, "C6": -0.27, "C8": -0.28, "C10": -0.24, "N12": -1.25}, "work_function_eV": {"clean": 4.84, "with_it": 3.92}, "d_band_centre_of_the_bonded_atoms_when_clean_eV": -0.21, "largest_move_of_a_slab_atom_Å": 0.15, "wavenumbers_cm-1": "76i 116 132 141 145 210 253 262 273 330 415 535 547 665 673 702 731 748 766 855 861 891 905 964 1001 1026 1172 1205 1250 1309 1314 2975 3035 3048 3058 3119", "structure_Å": "Mo1 0.00 0.00 2.00; C2 0.15 -5.90 2.35; H3 -0.40 -6.72 2.81; C4 -0.36 -4.56 2.19; H5 -1.32 -4.27 2.61; C6 0.78 -3.62 2.08; H7 0.79 -2.73 2.72; C8 2.04 -4.46 2.06; H9 2.88 -4.14 2.67; C10 1.58 -5.87 2.14; H11 2.21 -6.68 2.51; N12 -1.43 1.07 1.37; Mo(s) 1.08 -0.71 -0.04; Mo(s) 0.10 1.88 0.05; Mo(s) -1.70 -0.74 0.10; Mo(s) 0.06 -5.89 0.11; Mo(s) -0.77 -3.27 0.14; Mo(s) 1.91 -3.30 0.04; Mo(s) 2.83 -5.79 0.10; Mo(s) -2.72 1.84 0.05"}}, "run_times": ["a search for a fragment's poses with the learned potential PET-MAD (76 atoms): 467 s on 16 vCPUs (AMD EPYC).", "a search for a step's saddles with the learned potential PET-MAD (76 atoms): 1,790 s on 16 vCPUs (AMD EPYC).", "rev-vdW-DF2 search for a saddle and its ends in our DFT code, with the learned potential PET-MAD choosing the steps (76 atoms): 663 s on 16 vCPUs (AMD EPYC).", "rev-vdW-DF2 relaxation of a slab in our DFT code (64 atoms): 29 s on 16 vCPUs (AMD EPYC).", "rev-vdW-DF2 single point on a slab in our DFT code, with a search for lower electronic states, 3 runs (64 to 76 atoms): 20 to 398 s each on 16 vCPUs (AMD EPYC, Intel Xeon).", "r²SCAN+rVV10 single point on a slab in our DFT code, with a search for lower electronic states, 2 runs (64 to 76 atoms): 166 to 236 s each on 16 vCPUs (AMD EPYC).", "optB88-vdW single point on a slab in our DFT code, with a search for lower electronic states, 2 runs (64 to 76 atoms): 41 to 77 s each on 16 vCPUs (AMD EPYC).", "RPBE single point on a slab in our DFT code, with a search for lower electronic states, 2 runs (64 to 76 atoms): 45 to 76 s each on 16 vCPUs (AMD EPYC).", "searches for saddles and their ends with a learned potential, and not DFT (76 atoms): 21 s on one shared H100.", "rev-vdW-DF2 force constants of an adsorbate by finite differences in our DFT code, 2 runs (76 atoms): 759 to 850 s each on 16 vCPUs (AMD EPYC)."]}